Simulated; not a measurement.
{"formula": "Mn2Ni3Al", "space_group": "P-3m1", "property": "magnetocrystalline anisotropy and orbital moments", "method": {"name": "r²SCAN with spin–orbit coupling, in the projected form, by second variation, summed by tetrahedra", "program": "dft", "known_error": "On 20 ferromagnetic metals in our tests, given their measured structures and orders, it had the measured easy direction for 16 and the anisotropy constant within a factor of two for 10, but another order can reverse its sign. r²SCAN has no unique form for spins that can tilt. On 60 random magnets with small cells, in the DFT code but with smearing, older PAW data and coarser k-meshes, the spin–orbit part in its multicollinear form, which we trust less, differed from the projected form's by a median of 21%, and had the other sign for 6. In the projected form, second variation came within 10% of self-consistent runs for 56 of the 58 of those that had both."}, "notes": ["These values belong to the calculated collinear order, which may well not be the real one, and another order would have others.", "The anisotropy is for 0 K, and includes the dipolar energy. We haven't tested the orbital moments against measurements.", "An element's sites are numbered as they come in the structure.", "The remaining notes are on the crystal's structure and ground state.", "r²SCAN can give a metal moments that are too large, or that the real one lacks, and can choose the wrong order.", "r²SCAN's large moments on Mn made several metals' volumes over 5% too large in our tests."], "values": {"anisotropy_constant_MJ_per_m3": -0.12, "anisotropy_energy_meV_per_magnetic_atom": -0.011, "easy_plane_at_right_angles_to": "c", "direction_is_clear_of_the_k_point_error": true, "field_that_turns_it_out_of_the_plane_T": 0.19, "spin_magnetisation_T": 1.53, "orbital_moments_μB": {"spins along c": {"Mn1": 0.012, "Mn2": 0.016, "Mn3": 0.014, "Ni1": 0.036, "Ni2": 0.034, "Ni3": 0.049}, "spins along a": {"Mn1": 0.013, "Mn2": 0.016, "Mn3": 0.014, "Ni1": 0.039, "Ni2": 0.034, "Ni3": 0.046}}}, "structure": {"cell": {"a": 4.09, "c": 10.042}, "sites": [["Mn", "1a", 0, 0, 0], ["Mn", "1b", 0, 0, 0.5], ["Mn", "2d", "1/3", "2/3", 0.1688], ["Ni", "2c", 0, 0, 0.2514], ["Ni", "2d", "1/3", "2/3", 0.4179], ["Ni", "2d", "1/3", "2/3", 0.9164], ["Al", "2d", "1/3", "2/3", 0.6657]], "relaxed_in": "r²SCAN", "starting_structure": "a calculated one from the Alexandria database"}, "ground_state": {"method": "r²SCAN", "program": "dft", "energy_above_hull_meV_per_atom": 11, "magnetic_order": "ferromagnetic"}, "notes_on_the_results": {"notes": ["Spin–orbit coupling is added to the collinear state by second variation. In r²SCAN the spin moments within atomic spheres are Mn1 3.75, Mn2 3.64, Mn3 3.69, Ni1 0.72, Ni2 0.61, Ni3 0.91, Al −0.05 μB. The magnetic atoms are taken to be those of Mn1, Mn2, Mn3, Ni1, Ni2 and Ni3.", "The spins lie in the plane at right angles to c. Along c they cost 0.0107 meV per magnetic atom more, so K = −0.118 MJ/m³, to within about 0.035 from the k-points and how they are summed.", "In meV per magnetic atom, the energy along a less that along c is made of −0.0017 from spin–orbit coupling in second variation with smearing, −0.0007 from removing the smearing and −0.0082 from the dipolar fields between the atoms (without a sample's shape). Half the change in each element's spin–orbit energy is Mn −0.0005, Ni −0.0014, Al +0.0002. That splits what two elements cause together equally between them, and would add up to the first part if second order were exact.", "Orbital moments are means over a site's atoms, projected on orthogonalised (Löwdin) atomic orbitals, in second variation, and positive where parallel to the atom's spin.", "As a magnet it has no easy axis, and so no magnetic hardness.", "The dipolar part is summed over the spin density of the run without spin–orbit coupling. It leaves out each atom's field on itself, taking an atom to be all the points that lie nearest to it.", "In its projected form, r²SCAN sees the spin density only along the direction that is being tested, so a tilt of the spins away from that direction has no exchange field.", "The finest k-mesh has 1,944 points. The directions' energies are summed on it by tetrahedra, which have no smearing but converge more slowly with the k-mesh. The density, the spin and orbital moments and the elements' shares have a Gaussian smearing of 0.1 eV. The PAW data and the cutoff, of 528 eV, are the defaults of the DFT code."]}, "run_times": {"this_property": ["r²SCAN single point (12 atoms, 243 k-points, spin-polarised): 37 s on 4 vCPUs (Intel Xeon).", "NumPy and SciPy, dipolar sum over the spin density: 11 s on 4 vCPUs (Intel Xeon).", "r²SCAN single point with force-theorem magnetic anisotropy, continued from the converged state (12 atoms, 243 k-points, 1,944-point k-mesh for the non-self-consistent bands, spin-polarised): 6.3 min on 4 vCPUs (Intel Xeon).", "Together these used 29 vCPU-minutes."]}}